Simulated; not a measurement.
{"formula": "Sr6YAl(BO3)6", "space_group": "R-3", "property": "point defect", "of": {"defect": "Be on B's site"}, "method": {"name": "HSE06 supercell at one k-point, with the atoms held where r²SCAN left them after a search in PBEsol, and corrected for its size", "program": "VASP 6.6.1, with our DFT code for the band gap and the permittivities, and pydefect 0.10.1 for the correction"}, "notes": ["Charges from +1 to −1 were calculated, in a supercell of 128 atoms whose images lie 12.2 Å apart. There, at one mean-value k-point, away from Γ, VASP relaxed nine defect structures with PBEsol, and then, with r²SCAN, the best at each charge that the defect held. A relaxation stops, often at its first step in the second functional, once it is predicted to gain under 4 meV more in the first or 8 meV in the second, and that gain is counted. One that runs out of steps may have up to 50 meV left. The size correction (after Kumagai and Oba) uses a static permittivity of 10.1 to 10.4 by axis.", "This Be has no valence electron left to give once the defect's charge is −1, so at +1 the further holes are on the host's atoms. Only the nearest neighbours are listed, so longer bonds may be left out.", "The remaining notes are on the crystal's structure and ground state.", "The gap in r²SCAN is typically 20 to 30% too narrow, by our tests."], "caution": "Some of these results are doubtful; see the notes after them.", "values": {"host_band_gap_eV": 6.82, "stable_charges": [1, -1], "further_charges_may_be_stable": true, "transition_levels": [{"charges": "+1/-1", "above_valence_band_eV": 1.35, "below_conduction_band_eV": 5.47}]}, "structure": {"cell": {"a": 12.164, "c": 9.089}, "sites": [["Sr", "18f", 0.042, 0.4725, 0.3045], ["Y", "3a", 0, 0, 0], ["Al", "3b", 0, 0, 0.5], ["B", "18f", 0.0573, 0.1901, 0.244], ["O", "18f", 0.0088, 0.2633, 0.195], ["O", "18f", 0.0312, 0.8701, 0.151], ["O", "18f", 0.0413, 0.1494, 0.3884]], "relaxed_in": "r²SCAN", "starting_structure": "a calculated one from the Materials Cloud three-dimensional crystals database, as copied in the data set Massive Atomic Diversity"}, "ground_state": {"method": "r²SCAN", "program": "our DFT code", "energy_above_hull_meV_per_atom": 0, "magnetic_order": "none"}, "notes_on_the_results": {"notes": ["VASP then ran HSE06 on three of the defect's structures and on the perfect cell, with the atoms held. Those are the states that were stable in r²SCAN or might become so, and the hybrid hasn't tested any other charge. The valence-band top is the perfect cell's highest level, moved by r²SCAN's step from its k-point to the true top, and the gap of 6.8 eV is HSE06's by our DFT code.", "As the Fermi level rises through the gap, the defect's charge goes from +1 to −1. (+1/−1) lies 1.35 eV above the valence-band top and 5.47 eV below the conduction-band bottom. It takes more than one electron at once, but there the charge 0 lies 0.07 eV higher, so near that a negative U isn't shown.", "Counting from the valence-band top, the study from r²SCAN's energies, in the same gap, has (+1/0) at 1.11 eV; (0/−1) at 1.40 eV.", "At a charge of −1, it has 3 O at 1.51 to 1.56 Å, where B had 3 O at 1.38 Å. At a charge of +1, it has 4 O at 1.52 to 1.68 Å, where B had 3 O at 1.38 Å, and lies 0.7 Å off the site, and two O have formed a bond of 1.53 Å.", "HSE06 often makes so wide a gap too narrow, by a few tenths of an eV or, in the widest, by over 2 eV, so levels may lie further from one edge or both than is given, and one just inside the true gap may be missed."], "on_the_method": {"known_error": "Only two deep acceptors' levels were checked, which were 0.06 and 0.13 eV deeper than measured."}}, "run_times": {"this_property": ["Our DFT code, r²SCAN single point (32 atoms, 3×3×3 k-mesh): 13 s on 4 vCPUs (AMD EPYC).", "Our DFT code, HSE06 single point with band energies (32 atoms, 3×3×3 k-mesh, bands at 1 k-point): 1.7 min on 16 vCPUs (Intel Xeon).", "Our DFT code, r²SCAN single point with band energies (32 atoms, 4×4×4 k-mesh, bands at 4 k-points): 12 s on 16 vCPUs (Intel Xeon).", "Our DFT code, r²SCAN DFPT Γ-point phonons, permittivity and Born charges with their ground state (32 atoms, 3×3×3 k-mesh, further k-points of its own for the field's response): 59 s on 16 vCPUs (AMD EPYC).", "pydefect, finite-size charge corrections, 10 runs: 2 to 3 s each on 4 vCPUs, summing to 21 s.", "Its runs, timed or not, include those on the perfect crystal, and the semilocal search for the defect's structures."]}}